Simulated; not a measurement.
{"formula": "Ta2PtSe7", "space_group": "C2/m", "property": "surface energy and work function", "of": {"face": "(1 0 0)", "termination": "Se, with Se at 0.57 Å and Se at 0.68 Å beneath it as cut"}, "method": {"name": "r²SCAN+rVV10 on a slab", "program": "dft", "known_error": "In our r²SCAN tests, work functions were 0.2 eV too low on average and up to 0.7 (37 faces of 16 crystals), and five elements' mean surface energies within 21% of measurement; compounds' are untested."}, "notes": ["The surface stress is rough: in our test on one face of a metal, it went from 0.8 to 1.9 N/m with the mesh and the thickness.", "Layers, chains or molecules can stay where the learned potential left them, with forces under the limit, so the outer atoms' moves are unsure.", "The cut breaks no bond between nearest neighbours.", "The slab is bare and stoichiometric. A learned potential (PET-OMat) chose its cut and starting positions, from which r²SCAN+rVV10 relaxed it. A reconstruction may have been missed, and no other thickness was tried.", "The values leave out spin–orbit coupling."], "structure": {"cell": {"a": 14.217, "b": 3.547, "c": 18.822, "beta": 109.31}, "sites": [["Pt", "4i", 0.1899, 0, 0.2093], ["Ta", "4i", 0.2688, 0, 0.908], ["Ta", "4i", 0.3478, 0, 0.6016], ["Se", "4i", 0.0272, 0, 0.4187], ["Se", "4i", 0.0694, 0, 0.2934], ["Se", "4i", 0.1421, 0, 0.9891], ["Se", "4i", 0.2336, 0, 0.6955], ["Se", "4i", 0.2982, 0, 0.4475], ["Se", "4i", 0.3499, 0, 0.1706], ["Se", "4i", 0.4218, 0, 0.8717]], "relaxed_in": "r²SCAN+rVV10", "starting_structure": "a calculated one from the Materials Project", "slab": {"atoms": 40, "thickness_A": 13.4, "surface_cell": {"a": 3.55, "b": 18.82, "gamma": 90.0}}}, "values": {"surface_energy_J_per_m2": 0.19, "cleavage_energy_meV_per_A2": 23.7, "work_function_eV": 5.22, "tensile_surface_stress_averaged_over_directions_N_per_m": 0.0, "outer_atoms_move_out_from_slab_middle_A": {"Se": -0.02}}, "ground_state": {"method": "r²SCAN+rVV10", "program": "dft", "energy_above_hull_meV_per_atom": 4, "magnetic_order": "none"}, "run_times": {"this_property": ["The learned potential PET-OMat, first guess at the structure, which DFT may not use (20 atoms): 14 s on 4 vCPUs (AMD EPYC).", "The learned potential PET-OMat, screening and relaxations of candidate slabs, 4 runs: from 2.7 min (at most 112 atoms, 1 face) to 7.2 min (at most 112 atoms, 14 faces) on 16 vCPUs (AMD EPYC), summing to 18 min.", "r²SCAN+rVV10 relaxation in a fixed cell, 3 runs (cell with vacuum): from 98 s (40 atoms, 22 k-points, 6 steps) to 3.9 min (80 atoms, 11 k-points, 7 steps) on 16 vCPUs (AMD EPYC), summing to 7.9 min.", "r²SCAN+rVV10 single point, 6 runs: from 70 s (40 atoms, 48 k-points, cell with vacuum) to 3.8 min (80 atoms, 32 k-points, cell with vacuum) on 16 vCPUs (AMD EPYC), summing to 14 min.", "Together these used 11 vCPU-hours.", "These runs were for 3 cuts of its faces together."]}}